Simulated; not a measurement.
{"formula": "CsNaPuCl6", "space_group": "P-31c", "property": "electric field gradients and quadrupole couplings", "method": {"name": "r²SCAN+U (U = 1 eV on Pu)", "program": "dft", "known_error": "In our tests on 74 crystals, none a known magnet or with a U, 83 quadrupole couplings lay typically 10% from the measured ones, but small ones can be far off, and in four salts with nearly degenerate d orbitals Fe's Mössbauer splittings were mostly 1.6 to 3 times too large."}, "notes": ["The gradients are for atoms at rest. Vzz is the tensor's principal value of largest size. A coupling is the size of eQVzz/h, for the isotope's tabulated quadrupole moment Q (Stone, IAEA, INDC(NDS)-0833, 2021).", "Spin–orbit coupling is left out, which can move the gradients at and beside Pu. In our tests it moved some heavy elements' by next to nothing, and Bi's in Bi₂Se₃ by over half.", "The remaining notes are on the crystal's structure and ground state.", "r²SCAN+U can choose the wrong magnetic order, or give one to a crystal that really has none."], "caution": "The crystal's structure or ground state is in some doubt; see the notes after the results.", "structure": {"cell": {"a": 7.113, "c": 15.219}, "sites": [["Cs", "2b", 0, 0, 0], ["Na", "2c", "1/3", "2/3", 0.25], ["Pu", "2d", "2/3", "1/3", 0.25], ["Cl", "12i", 0.0199, 0.3783, 0.6521]], "relaxed_in": "r²SCAN+U (U = 1 eV on Pu)", "starting_structure": "a calculated one from the Alexandria database"}, "values": {"sites": {"Cs": {"Vzz_1e21_V_per_m2": -3.78, "asymmetry": 0.22, "isotope": "133Cs", "quadrupole_coupling_size_MHz": 0.314, "highest_NQR_line_MHz": 0.067}, "Na": {"Vzz_1e21_V_per_m2": 0.161, "asymmetry": 0.79, "isotope": "23Na", "quadrupole_coupling_size_MHz": 0.405, "highest_NQR_line_MHz": 0.222}, "Pu": {"Vzz_1e21_V_per_m2": null}, "Cl": {"Vzz_1e21_V_per_m2": 5.89, "asymmetry": 0.32, "Vzz_axis": "towards a neighbouring Pu", "isotope": "35Cl", "quadrupole_coupling_size_MHz": 11.6, "highest_NQR_line_MHz": 5.92}}}, "ground_state": {"method": "r²SCAN+U", "program": "dft", "energy_above_hull_meV_per_atom": 18, "magnetic_order": "ferromagnetic", "kind_of_order_is_decided_in_this_method": false}, "notes_on_the_results": {"notes": ["In 10²¹ V/m², Vzz comes out as −23.1 (asymmetry 0.05) at Pu. That isn't given as a value, since the f shell may be partly filled, and this calculation can't be relied on for which of its orbitals are filled.", "By Löwdin's projections, Cl's p orbital along the axis of Vzz holds 1.73 electrons, and the two across it 1.85 each on average. These counts move charge from anions to cations, so they compare only between sites with like neighbours, and to about 0.03 electron. In our tests an imbalance of under 0.2 electron followed the gradient poorly.", "The gradients are those of the magnetic state, whose order, uneven filling of the orbitals or slight distortion can give a site a gradient or an asymmetry that the structure's symmetry forbids. Where it makes a site's atoms differ, the largest is given. Vzz runs from +5.19 to +5.89 at Cl. An NQR line leaves out the hyperfine field of that order, which would split it.", "The remaining notes are on the crystal's structure and ground state.", "The ground state's moments on plutonium are the spins alone, without the orbital moments that spin–orbit coupling brings. The real moments on plutonium, and their order, may be quite different, or they may vanish.", "The magnetic order is undecided, since the lowest states are too close to rank with confidence. The spins lie 7.1 Å or more apart and hardly couple, so they would be paramagnetic at all but the lowest temperatures.", "An order of the f orbitals strains the crystal by up to 1.6% and shifts atoms by up to 0.06 Å, which is averaged out in the structure that is given.", "The electrons with a U may settle in several states, and this is the lowest that a search found in this cell. An order of f orbitals can distort a crystal far more here than it really does."]}, "run_times": {"this_property": ["r²SCAN+U single point with electric field gradients (18 atoms, 60 k-points, spin-polarised): 51 s on 16 vCPUs (Intel Xeon).", "r²SCAN+U single point (18 atoms, 60 k-points, spin-polarised): 91 s on 16 vCPUs (Intel Xeon).", "Together these used 38 vCPU-minutes."]}}